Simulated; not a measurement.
{"film": "amorphous In–Ga–Zn oxide (In:Ga:Zn = 1:2:1)", "defect": "an oxygen vacancy", "method": "Plane-wave PAW DFT in VASP 6.6.1, with the potentials In_d, Ga_d_GW, Zn, O and H, at 450 eV, in a periodic amorphous cell of about 72 metal atoms, made self-consistent at the one k-point (¼, ¼, ¼). Each run begins with a rough one in PBEsol, which in a charged cell gives a BRMIX warning, as it starts from neutral atoms. Every run is a single point at a structure that r²SCAN relaxed in our DFT code, in a cell that a learned potential had quenched. A defect's structure is a minimum from a search about one site. It needn't be the lowest there, nor its charge the stable one. The cell has one defect for about 100 O, and a uniform background cancels any charge. Its O are matched to the perfect film's by the least movement, which also names any vacant site, and a distance from the defect is from the nearest of that site and its H. r²SCAN and LAK are meta-GGAs, and HSE06 is a screened hybrid. A quadrupole coupling, as NMR sees it, is C_Q = eQV_zz/h, where V_zz is the largest principal value in size of the electric field gradient at the nucleus, with the atoms at rest and no spin. η is that tensor's asymmetry, from 0 to 1, and near 1 the sign of C_Q means little. Q is 2.85783 for ²H, −25.58 for ¹⁷O, 772 for ¹¹⁵In, 107 for ⁷¹Ga and 122 for ⁶⁷Zn, in mb (Pyykkö, Mol. Phys. 116, 1328, 2018), the last good to 8%. The cores are frozen, so their polarisation is left out. The atoms described are any H, any hydroxyl's O, the nearest metal to any H on metal and, where electrons are trapped, the nearby metal or pair of metals whose spheres gain most s electrons in r²SCAN. Beside an H, those must also match the metals that hold the electrons in our DFT code. If that leaves no O or no metal, the most changed one is added, which is that within 4 Å whose 1s level the defect moves most, up or down. In, Ga and Zn count as bonded to O within 2.65, 2.35 and 2.5 Å, and to H within 2.45, 2.2 and 2.25, and H to O within 1.3.", "film's_making": "The film is modelled by 8 cubic, periodic and stoichiometric cells of 171 atoms, with no surface and no hydrogen of their own. A learned potential cooled each from a melt, at 10 K/ps from 1,900 to 700 K, at no pressure. r²SCAN relaxed the cells to zero pressure, though a cube keeps a shear stress of about 1 GPa, and aged them: it put a vacancy (neutral, and +2) or a proton at each O, or a hydride beside each metal atom, relaxed, undid that and relaxed again, and kept any form that was over 0.04 eV lower with no O–O or metal–metal bond. A wider search can still find lower ones. A sputtered or ALD film isn't made so, and its structure may differ.", "known_errors": "Against PySCF's r²SCAN with all electrons in 11 small molecules, the gradients at In, Ga and Zn were on average 10 to 12% too small with the usual potentials, and 2 to 4% with semicore ones, which free the next s and p shells. With either they were about 4% too small at O, and 3% too large at H. In four cells of amorphous InGaZnO₄, semicore potentials raised In's by 10%, Ga's by 9% and Zn's by 4%. No value here is corrected for that. In five defects' cells with the usual potentials, a cutoff of 600 eV or four k-points moved an element's in r²SCAN by under 1% on average. No larger cell was tried, and no second code has repeated a film.", "lab_check": "Against seven measured couplings of Zn, Ga and O in crystalline oxides and hydroxides, r²SCAN's median miss was 20%, which misses our bar of 15%, LAK's 20% and HSE06's 18%. r²SCAN's were 20 to 26% too small at three Ga, 43% at the one Zn, and up to 17% too large at three O. With semicore potentials, which we tried afterwards, its median miss was 18%. We found none at In or H, or in a film.", "series": "Quadrupole couplings: oxygen vacancies in amorphous In–Ga–Zn oxide (In:Ga:Zn = 1:2:1)", "cell": {"name": "cell 7, site 73", "atoms_with_no_defect": "In18 Ga36 Zn18 O99", "side_Å": 12.81, "film's_density_g/cm³": 5.66}, "charge": "+2", "metals_about_the_vacant_site_in_the_perfect_film": "InGa3", "atoms_within_4_Å_of_the_defect_or_described_below,_by_their_numbers_in_this_cell,_xyz_in_Å": "the vacant site: 0.00 0.00 0.00; In 8: 1.01 -1.30 1.14; O 153: 2.06 0.11 -0.11; O 81: -0.70 -0.39 2.00; Ga 23: 1.35 1.76 0.44; Ga 52: -2.12 -0.50 0.82; O 154: -2.26 0.84 -0.43; O 106: 0.01 2.51 -0.62; Ga 32: -1.06 1.53 -1.82; O 122: -2.03 -1.97 -0.36; O 113: -0.05 0.41 -2.87; O 141: 1.31 1.27 2.29; O 136: 0.57 -3.26 0.45; Ga 22: -0.73 -3.21 -0.83; O 137: -0.13 -2.54 -2.43; Ga 34: -0.06 0.90 3.52; Ga 50: -0.75 -1.16 -3.42; O 127: 2.90 -1.33 1.96; Ga 35: 3.85 -0.26 0.56", "about_this_form": ["The film doesn't go back once this defect is undone, so its changes include a lasting rearrangement."], "nuclei": [{"nucleus": "¹⁷O of atom 81", "is": "the most changed O within 4 Å", "neighbours_(and_how_many_O_each_metal_has)": "Ga at 1.85 Å (4 O), Ga at 2.08 Å (5 O), In at 2.12 Å (5 O)", "from_the_defect_Å": 2.16, "in_the_perfect_film": "Ga at 1.83 Å (5 O), Ga at 1.92 Å (5 O), In at 2.27 Å (6 O), In at 2.50 Å (6 O)", "moved_from_there_Å": 0.9, "in_the_perfect_film_in_r²SCAN": {"C_Q_MHz": -3.33, "η": 0.83}, "C_Q_MHz": {"r²SCAN": 4.54, "LAK": 4.26, "HSE06": 4.75}, "η": {"r²SCAN": 0.47, "LAK": 0.5, "HSE06": 0.43}}, {"nucleus": "⁷¹Ga of atom 34", "is": "the most changed metal within 4 Å", "neighbours": "O at 1.88, 1.88, 1.95, 2.02 and 2.08 Å; nearest metal Ga at 2.78 Å", "from_the_defect_Å": 3.63, "in_the_perfect_film": "O at 1.88, 1.89, 1.92, 2.01 and 2.04 Å; nearest metal Ga at 2.80 Å", "moved_from_there_Å": 0.1, "in_the_perfect_film_in_r²SCAN": {"C_Q_MHz": 8.4, "η": 0.9}, "C_Q_MHz": {"r²SCAN": -16.1, "LAK": -16.2, "HSE06": -16.6}, "η": {"r²SCAN": 0.76, "LAK": 0.77, "HSE06": 0.77}}], "other_atoms_within_4_Å": {"columns": "the atom (and its neighbours), its distance from the defect in Å, C_Q in MHz in the perfect film in r²SCAN, the same here in r²SCAN, LAK and HSE06, and η here in r²SCAN", "rows": ["In 8 (5 O) 2.00 -161 188 184 197 0.73", "O 153 (InGa2) 2.07 3.69 5.77 5.51 5.81 0.48", "Ga 23 (4 O, was 5 O) 2.26 -15.0 16.4 16.4 17.0 0.41", "Ga 52 (4 O, was 5 O) 2.32 -22.1 -13.7 -13.6 -14.1 0.59", "O 154 (Ga3) 2.45 4.76 5.72 5.44 5.85 0.50", "O 106 (InGa2, was InGa3) 2.59 2.20 3.90 -3.73 4.03 1.00", "Ga 32 (5 O) 2.60 -22.9 19.1 19.2 19.6 0.41", "O 122 (Ga2Zn) 2.85 5.83 5.51 5.16 5.69 0.46", "O 113 (InGa2) 2.90 5.64 5.03 4.69 5.22 0.48", "O 141 (Ga3) 2.92 6.38 5.86 5.55 6.00 0.23", "O 136 (InGa2) 3.34 6.37 6.61 6.24 6.81 0.34", "Ga 22 (4 O) 3.40 10.6 9.3 9.2 9.5 0.59", "O 137 (Ga2Zn) 3.52 3.58 5.39 4.97 5.61 0.68", "Ga 50 (4 O) 3.69 11.9 12.8 12.8 13.2 0.50", "O 127 (In2Ga2) 3.75 -2.00 2.28 2.13 2.42 0.39", "Ga 35 (5 O) 3.90 9.2 12.6 12.4 12.9 0.88"]}, "run_times": ["r²SCAN ground state, with core levels and field gradients, in VASP, 2 runs (170 to 171 atoms): 662 to 937 s each on 16 vCPUs (AMD EPYC, Intel Xeon).", "LAK ground state, with core levels and field gradients, in VASP (170 atoms): 802 s on 16 vCPUs (AMD EPYC).", "HSE06 ground state, with core levels and field gradients, in VASP (170 atoms): 3,631 s on 16 vCPUs (AMD EPYC)."]}